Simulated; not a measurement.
{"formula": "V4O5F7", "space_group": "P1", "property": "magnetic ground state among collinear orders", "method": {"name": "r²SCAN+U (U = 1 eV on V)", "program": "dft", "known_error": "On oxides and halides with a U in our tests, it told rightly whether a magnet has a net moment or is an antiferromagnet in 158 of 184, missed measured ordered moments by 0.3 μB on average, and gave an order to 10 of 11 that really have none. Its competing phases and elements may have used any of our builds. Put on one zero, their energies agreed within 0.13 meV per atom in nine of ten, but about one magnetic run in fifty ended in another state."}, "notes": ["The moments are spins alone, and a site's is that within a sphere whose radius is about 0.4 of its atom's shortest bond.", "A label such as V1 counts that element's sites, in the structure's order.", "In our tests on five chlorides and bromides, the gap in r²SCAN with a U was up to 1.5 eV too narrow. We have tested no fluoride, whose gap may be several eV too narrow.", "A U can give moments to a compound with one d electron that really has none, as it does the metal SrVO₃, and VO₂, whose ions really pair."], "caution": "Some of these results are doubtful; see the notes after them.", "structure": {"cell": {"a": 5.098, "b": 5.27, "c": 8.97, "alpha": 73.26, "beta": 73.6, "gamma": 61.19}, "sites": [["V", "1a", 0, 0, 0], ["V", "1a", 0.1978, 0.258, 0.2529], ["V", "1a", 0.4217, 0.5326, 0.4969], ["V", "1a", 0.73, 0.7805, 0.7587], ["O", "1a", 0.0652, 0.6838, 0.588], ["O", "1a", 0.0667, 0.1113, 0.1708], ["O", "1a", 0.355, 0.8477, 0.9167], ["O", "1a", 0.3872, 0.4395, 0.3476], ["O", "1a", 0.8478, 0.9233, 0.8522], ["F", "1a", 0.4418, 0.8914, 0.3847], ["F", "1a", 0.5045, 0.1549, 0.6282], ["F", "1a", 0.5549, 0.2053, 0.0936], ["F", "1a", 0.5602, 0.6092, 0.6661], ["F", "1a", 0.885, 0.3504, 0.4332], ["F", "1a", 0.9267, 0.3872, 0.8755], ["F", "1a", 0.9827, 0.6569, 0.1475]], "relaxed_in": "r²SCAN+U (U = 1 eV on V)", "starting_structure": "a calculated one from the Materials Project"}, "values": {"magnetic_order": "antiferromagnetic", "kind_of_order_is_decided_in_this_method": true, "net_moment_μB_per_formula_unit": 0.0, "site_moments_μB": {"V1": [0.72, -0.72], "V2": [0.8, -0.8], "V3": [0.11, -0.11], "V4": [0.74, -0.74], "O1": [0.07, -0.07], "O2": [0.15, -0.15], "O3": [0.15, -0.15], "O5": [0.15, -0.15]}, "list_of_orders": [{"order": "the ground state's order (spins opposed in none of the V1–V2 pairs at 3.52 Å, none of the V1–V4 pairs at 3.55 Å, all of the V1–V2 pairs at 3.72 Å, all of the V1–V4 pairs at 3.82 Å and all of the V2–V4 pairs at 5.07 Å)", "energy_meV_per_magnetic_atom": -4.3}, {"order": "spins opposed in none of the V1–V2 pairs at 3.52 Å, none of the V1–V4 pairs at 3.55 Å, all of the V1–V2 pairs at 3.72 Å, all of the V1–V4 pairs at 3.82 Å and none of the V2–V4 pairs at 5.07 Å", "energy_meV_per_magnetic_atom": -3.8}, {"order": "parallel spins", "energy_meV_per_magnetic_atom": 0}, {"order": "spins opposed in all of the V1–V2 pairs at 3.52 Å, all of the V1–V4 pairs at 3.55 Å, all of the V1–V2 pairs at 3.72 Å, all of the V1–V4 pairs at 3.82 Å and all of the V2–V4 pairs at 5.07 Å", "energy_meV_per_magnetic_atom": 44}]}, "ground_state": {"method": "r²SCAN+U", "program": "dft", "energy_above_hull_meV_per_atom": 14}, "notes_on_the_results": {"notes": ["By their coarse meshes of k-points, the list's energies can be several meV off.", "Another structure of this formula, one from the Materials Project in space group P1 too but with its atoms arranged differently, lies 8 meV per atom below the crystal.", "Spins are parallel out to 3.55 Å, and opposed in all of the V1–V2 pairs at 3.72 Å and in all of the V1–V4 pairs at 3.82 Å. The spins form alternating (0 1 −1) layers, 3.7 Å apart. The pairs that O or F bridges at over 140° are V–O–V at 3.52 Å (157°) and 3.55 Å (160 to 165°), all parallel; V–F–V at 3.72 Å (148°) and 3.82 Å (162°), all opposed; and V–F–V at 3.86 Å (155°), all parallel.", "This is the lowest state found from 33 collinear starts. The list's distances and energies, per magnetic atom, are from rougher runs with fewer k-points, on the structure relaxed from parallel spins. With the full k-points, and relaxed only where that promised a gain, this state lies 4.3 meV per magnetic atom below parallel spins. Relaxing this order promised next to no gain, so its structure is the one to which the parallel start relaxed. The list leaves out further states, from +0.1 up. The atoms that count as magnetic here are 3/4 of the V.", "The electrons with a U may settle in several states, and this is the lowest that a search found in this cell."]}}